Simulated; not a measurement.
{"formula": "AlP", "space_group": "F-43m", "property": "a dopant's or impurity's charge states, levels and formation energy", "of": {"defect": "Er on Al's site"}, "series": ["Guests on Al's site in AlP (F-43m)", "Er on Al's site in different crystals"], "results": {"r²SCAN": {"method": {"name": "r²SCAN supercell at one k-point, searched from several starting structures in PBEsol, corrected for its size, and set against HSE06's band edges, with the 4f electrons of Er held in the core, as many as Er³⁺ has", "program": "VASP 6.6.1 for the supercells and the alignment of the band edges, and our DFT code for the host's permittivities, gap in HSE06 and competing phases, with our own scripts for the search, the relaxations and the size correction", "known_error": "As it's run here, against 16 measured levels of s and p elements on a site (12 in Si or Ge), this method was 0.09 eV off on average, or 7% of the gap (34% at worst), where guessing mid-gap is 31% off. That passed our mark. It gave no value for 2 more. The tests of the method as it's run here weren't blind: the calculation, and our rules for which values count, were refined after results on those cases had been seen, though nothing was fitted to them. Any level at which the 4f shell of Er gains or loses an electron is missing, and so is any charge that needs one. Formation energies were checked only for 8 interstitial 3d metals in Si, and were 0.43 eV (16%) from measured ones on average, and mostly too low.", "formation_energies": "They are VASP's, all raised by 0.09 eV, which is our DFT code's difference from it on single points at a charge of 0, each with its own elements. That is because VASP's PAW files here are lighter."}, "values": {"host_band_gap_in_HSE06_eV": 2.28, "stable_charges": [0], "further_charges_may_be_stable": true, "transition_levels": [], "formation_energy_with_fermi_level_at_valence_band_top_eV": {"0": 2.17, "-1": 5.04}, "formation_energy_with_fermi_level_in_mid_gap_eV": 2.17, "growth_for_these_energies": {"favours_the_defect": "most", "chemical_potentials_from_elements_at_0_K_eV": {"Er": -2.17, "Al": 0.0}, "in_equilibrium_with": ["solid ErP from the Materials Project"]}}, "bader_charges": {"method": "Bader's partition of r²SCAN's density in our DFT code, on VASP's structures and spins, in units of e. They are usually much smaller than formal charges.", "by_the_cell's_charge": {"0": {"guest": 1.73, "atom_that_it_replaces": 2.21, "nearest_neighbours": [{"element": "P", "count": 4, "mean_charge": -2.11, "in_the_perfect_crystal": -2.21}]}}}, "second_code": {"method": "Our DFT code repeated the stable states in r²SCAN as single points on VASP's structures and spins, with its own PAW files and its own energies of the elements. It then searched each for a lower electronic state, with the spin free and the atoms held. The structures, the band edges, any change in a larger supercell and any hydrogen-like estimate are taken from the first calculation, so those aren't checked. For a localised carrier only the closed shell at its structure was repeated, since its energy is taken from that.", "formation_energy_from_the_elements_in_mid_gap": {"VASP_eV": -0.08, "dft_eV": 0.01}, "search_by_charge": {"0": "It found no state more than 0.05 eV lower."}}}, "HSE06": {"method": {"name": "HSE06 supercell at one k-point, with the atoms relaxed from where r²SCAN left them after a search in PBEsol, and corrected for its size, with the 4f electrons of Er held in the core, as many as Er³⁺ has", "program": "Our DFT code, after the semilocal runs in VASP 6.6.1, with our own scripts for the search, the relaxations and the size correction", "known_error": "As it's run here, against 18 measured levels of s and p elements on a site (13 in Si or Ge), this method was 0.08 eV off on average, or 9% of the gap (36% at worst), and mostly too high, where guessing mid-gap is 32% off. That passed our mark. The tests of the method as it's run here weren't blind: the calculation, and our rules for which values count, were refined after results on those cases had been seen, though nothing was fitted to them. Any level at which the 4f shell of Er gains or loses an electron is missing, and so is any charge that needs one."}, "values": {"host_band_gap_eV": 2.28, "stable_charges": null, "transition_levels": [{"charges": "+1/0", "above_valence_band_eV": null, "below_conduction_band_eV": null}]}}, "DD-RSH-CAM": {"method": {"name": "DD-RSH-CAM supercell at one k-point, with the atoms relaxed from where r²SCAN left them after a search in PBEsol, and corrected for its size, with the 4f electrons of Er held in the core, as many as Er³⁺ has", "program": "Our DFT code, after the semilocal runs in VASP 6.6.1, with our own scripts for the search, the relaxations and the size correction", "known_error": "As it's run here, against 16 measured levels of s and p elements on a site (13 in Si or Ge), this method was 0.10 eV off on average, or 10% of the gap (42% at worst), and mostly too high, where guessing mid-gap is 31% off. That passed our mark. It gave no value for 2 more. The tests of the method as it's run here weren't blind: the calculation, and our rules for which values count, were refined after results on those cases had been seen, though nothing was fitted to them. Any level at which the 4f shell of Er gains or loses an electron is missing, and so is any charge that needs one."}, "values": {"stable_charges": null, "transition_levels": null}}}, "agreement": "This defect has settled charges or levels only in r²SCAN, so no other functional confirms them.", "formation_energy_from_the_elements_in_mid_gap": {"about": "The guest comes from its element at 0 K, and any atom that it replaces returns to its own, so no compound limits their chemical potentials. The Fermi level is in the middle of HSE06's gap, and each method has its own lowest charge there. The elements have r²SCAN's structures and magnetic orders in each method, but for weak moments and moves worth under 0.05 eV, and any change that r²SCAN found in a larger supercell is added in each. Unless it's noted otherwise, the r²SCAN and rev-vdW-DF2 values are VASP's, shifted by our DFT code's difference from it on single points in r²SCAN. The HSE06 value comes from the same code and supercells as its levels, with no dispersion forces. The rev-vdW-DF2 value comes from single points in VASP on r²SCAN's structures and spins, at each charge within 0.5 eV of the lowest in r²SCAN. HSE06's and rev-vdW-DF2's formation energies haven't been checked against measurements. The 4f electrons of Er are held in the core, in the metal too, which may move all these values alike by some tenths of an eV.", "r²SCAN": {"program": "VASP, shifted towards our DFT code", "charge": 0, "energy_eV": 0.01}, "HSE06": {"program": "our DFT code", "charge": 0, "energy_eV": 0.07, "by_charge_with_fermi_level_at_valence_band_top_eV": {"0": 0.07}}, "rev-vdW-DF2": {"program": "VASP, shifted towards our DFT code", "charge": 0, "energy_eV": 0.32}, "agreement": {"on_the_sign": "too near zero to tell", "spread_eV": 0.31, "spread_as_percent_of_the_mean_size": 232}}, "explaining_quantities": {"about": "These are for the first supercell, and the charges that came out stable, except those whose energy is only an estimate. Each functional relaxes from the last one's structure, and stops once it's predicted to gain under 8 meV more (16 in r²SCAN, after its first step), so distances may be a few hundredths of an Å off its own minimum, or still the last one's. One k-point can split bonds that should be equal, by as much as 6% for a soft centre in a narrow gap, and so a splitting of that size doesn't show a real distortion. A guest's move off its site may be false too. Orbitals are Kohn–Sham ones at the supercell's one k-point, which misses the band edges, and count from that functional's own valence-band top with no correction for the cell's charge, so they aren't transition levels. The nearest atoms needn't all be bonded.", "host_band_edges_on_r²SCAN's_structure_with_the_mean_potentials_aligned": {"r²SCAN": {"valence_band_top_eV": 0.0, "conduction_band_bottom_eV": 1.93}, "HSE06": {"valence_band_top_eV": -0.3, "conduction_band_bottom_eV": 1.98}}, "host_static_permittivity_in_r²SCAN_principal_values": [9.5, 9.5, 9.5], "r²SCAN": {"moments_and_shares": "within VASP's atomic spheres", "nearest_atoms_of_the_replaced_atom_Å": {"P": [2.37, 2.37, 2.37, 2.37]}, "by_charge": {"+1": {"is_settled": false, "nearest_atoms_Å": {"P": [2.62, 2.62, 2.66, 2.66]}, "guest_off_its_site_Å": 0.48, "largest_move_of_a_host_atom_Å": 0.49, "percent_of_the_trapped_carrier_on_the_guest": 32}, "0": {"no_atom_moved_in_this_functional": true, "nearest_atoms_Å": {"P": [2.58, 2.58, 2.6, 2.62]}, "guest_off_its_site_Å": 0.16, "largest_move_of_a_host_atom_Å": 0.3, "the_cell's_moment_μB": 0, "highest_filled_orbital": {"eV": -0.04, "percent_on_the_guest": 22}, "lowest_empty_orbital": {"eV": 2.42, "percent_on_the_guest": 32}}}}, "HSE06": {"moments_and_shares": "Hirshfeld's and Voronoi's, in our DFT code", "nearest_atoms_of_the_replaced_atom_Å": {"P": [2.37, 2.37, 2.37, 2.37]}, "by_charge": {"+1": {"is_settled": false, "nearest_atoms_Å": {"P": [2.64, 2.63, 2.66, 2.67]}, "guest_off_its_site_Å": 0.51, "largest_move_of_a_host_atom_Å": 0.52, "the_cell's_moment_μB": 1, "moment_on_the_guest_μB": 0.12, "highest_filled_orbital": {"eV": -0.09, "percent_on_the_guest": 4}, "lowest_empty_orbital": {"eV": 0.71, "percent_on_the_guest": 10}}, "0": {"is_settled": false, "nearest_atoms_Å": {"P": [2.6, 2.6, 2.63, 2.64]}, "guest_off_its_site_Å": 0.14, "largest_move_of_a_host_atom_Å": 0.31, "the_cell's_moment_μB": 0, "highest_filled_orbital": {"eV": -0.1, "percent_on_the_guest": 6}, "lowest_empty_orbital": {"eV": 2.8, "percent_on_the_guest": 7}}}}, "DD-RSH-CAM": {"moments_and_shares": "Hirshfeld's and Voronoi's, in our DFT code", "nearest_atoms_of_the_replaced_atom_Å": {"P": [2.37, 2.37, 2.37, 2.37]}, "by_charge": {"+2": {"is_settled": false, "nearest_atoms_Å": {"P": [2.71, 2.72, 2.75, 2.76]}, "guest_off_its_site_Å": 0.88, "largest_move_of_a_host_atom_Å": 0.72, "the_cell's_moment_μB": 0, "highest_filled_orbital": {"eV": -0.18, "percent_on_the_guest": 0}, "lowest_empty_orbital": {"eV": 1.19, "percent_on_the_guest": 8}}, "+1": {"is_settled": false, "nearest_atoms_Å": {"P": [2.64, 2.64, 2.67, 2.68]}, "guest_off_its_site_Å": 0.52, "largest_move_of_a_host_atom_Å": 0.52, "the_cell's_moment_μB": 1, "moment_on_the_guest_μB": 0.12, "highest_filled_orbital": {"eV": -0.09, "percent_on_the_guest": 4}, "lowest_empty_orbital": {"eV": 0.98, "percent_on_the_guest": 10}}, "0": {"is_settled": false, "nearest_atoms_Å": {"P": [2.6, 2.6, 2.63, 2.64]}, "guest_off_its_site_Å": 0.13, "largest_move_of_a_host_atom_Å": 0.3, "the_cell's_moment_μB": 0, "highest_filled_orbital": {"eV": -0.11, "percent_on_the_guest": 6}, "lowest_empty_orbital": {"eV": 3.01, "percent_on_the_guest": 7}}}}}, "structure": {"host": {"relaxed_in": "r²SCAN", "relaxed_by": "our DFT code", "cell": {"a": 5.478}, "sites": [["Al", "4a", 0, 0, 0], ["P", "4c", 0.25, 0.25, 0.25]], "starting_structure": "a measured one from the Crystallography Open Database"}, "defect_in_r²SCAN": {"supercell_vectors_Å": [[-8.218, 0.0, 8.218], [0.0, 8.218, 8.218], [-8.218, 8.218, 0.0]], "the_16_nearest_atoms_from_the_guest_by_charge_Å": {"+1, not settled": [["P", 1.67, -1.07, -1.7], ["P", -1.7, -1.08, 1.67], ["P", 1.37, 1.83, 1.36], ["P", -1.38, 1.81, -1.38], ["Al", 2.84, -2.3, -0.03], ["Al", -0.03, -2.3, 2.84], ["Al", -2.87, -2.3, -0.01], ["Al", 0.0, -2.29, -2.87], ["Al", 2.73, 0.48, 2.73], ["Al", -2.75, 0.48, -2.76], ["P", 1.33, -3.53, 1.33], ["P", -1.37, -3.54, -1.37], ["Al", -2.84, 0.61, 2.81], ["Al", 2.81, 0.61, -2.85], ["Al", -0.01, 3.19, 2.69], ["Al", 2.7, 3.19, -0.02]], "0": [["P", 1.51, -1.39, -1.58], ["P", -1.58, -1.39, 1.51], ["P", 1.43, 1.64, 1.43], ["P", -1.47, 1.6, -1.46], ["Al", -0.04, -2.64, 2.76], ["Al", 2.76, -2.64, -0.04], ["Al", -0.03, -2.63, -2.82], ["Al", -2.82, -2.63, -0.03], ["Al", 2.73, 0.16, 2.73], ["Al", -2.81, 0.16, 2.74], ["Al", -2.78, 0.16, -2.78], ["Al", 2.74, 0.16, -2.81], ["Al", -0.04, 2.9, 2.72], ["Al", 2.72, 2.9, -0.04], ["Al", -0.02, 2.89, -2.77], ["Al", -2.77, 2.89, -0.02]]}}}, "notes": {"on all the methods": ["Charges from +2 to −2 were calculated, in a supercell of 54 atoms whose images lie 11.6 Å apart. There, at one mean-value k-point, away from Γ, VASP relaxed 28 defect structures with PBEsol, and then, with r²SCAN, the best at each charge that the defect held. A relaxation stops, often at its first step in the second functional, once it is predicted to gain under 4 meV more in the first or 8 meV in the second (16 after its first step), and that gain is counted. One that runs out of steps may have up to 50 meV left. The size correction (after Kumagai and Oba) uses a static permittivity of 9.5. Of the structures in PBEsol, 8 began from random distortions, at charges of +1 and 0. Where PBEsol left other forms near the best there, the lowest few were relaxed in r²SCAN too. Last, four in PBEsol began from the best structure of a nearby charge. That stage found no clearly lower state that is counted.", "An electron that might trap itself beside it wasn't sought.", "Every value leaves out spin–orbit coupling, which in r²SCAN narrows the host's gap by 0.02 eV (1%).", "The host was relaxed with its symmetry kept. On a coarser k-mesh that both codes took, VASP's gap with the supercell's PAW files differs from our DFT code's in HSE06 by +0.004 eV (+0.2%), and in DD-RSH-CAM by +0.014 eV (+0.6%).", "DD-RSH-CAM's share of exact exchange comes from the electronic permittivity in r²SCAN, and wasn't made self-consistent. Fitted to the screening in the random-phase approximation on r²SCAN's bands, its inverse range is 1.23 Å⁻¹.", "The search can still miss a lower structure. In 91 settled defects of a random sample, twelve further random starting structures at each charge that they held lowered the least energy at some Fermi level by over 0.1 eV in 11, in r²SCAN's first supercell. The median of those falls was 0.4 eV (17% of the gap), and the largest 1.9 eV. Counting unstable charges too, 27 of 424 states fell by over 0.1 eV. This record's values include no such further random structures.", "To scale any error here, 0.1 eV is 4.4% of this crystal's gap in HSE06. The tests and other runs of ours that the methods' notes cite mostly used earlier builds of the programs."], "on r²SCAN": ["Aligned by the mean electrostatic potential, HSE06's valence-band top lies 0.30 eV below r²SCAN's, and its conduction-band bottom 0.05 eV above r²SCAN's, whose gap is 1.93 eV with the supercell's settings. Unless it is said below, a deep level stays put while those edges move, so its depth changes by that edge's shift.", "With r²SCAN, VASP also ran the states that are stable or nearly so in a larger supercell, of 128 atoms whose images lie 15.5 Å apart, but at a charge of +1, a carrier that was held in the first cell didn't stay localised there by our test, which can be too strict. So they all keep the first cell's energies, of which that state's is less sure than usual. In the larger cell the trapped hole kept 25% of its orbital on its leading atom, against 32% in the first. So it isn't settled that the hole traps itself, and its trapped structure may come from the first cell's small size.", "At a charge of 0, it has 4 P at 2.58 to 2.62 Å, where Al had 4 P at 2.37 Å. At a charge of +1 the defect has the localised hole. 32% of its orbital is on one Er, with 48% in all on three P, up to 5.9 Å away. The Er's 4 bonds to P, of 2.58 to 2.62 Å, lengthen by 0.04 Å. The Er moves 0.26 Å relative to those neighbours.", "The following capture's numbers are only for information, and aren't settled, since the energy of one of its two charges isn't. At a charge of +1 the defect can capture an electron from the conduction-band bottom, which frees 2.07 eV. The atoms then move, by 5.1 amu^½ Å in mass-weighted distance, and give 0.40 eV to phonons, so the emission peaks at 1.68 eV. Of that relaxation, 0.05 eV is the correction for the cell's size, mostly for the ions' polarisation beyond it. The motion and its forces are only those within the cell. By the forces that set off that motion, the phonons' mean energy is 30 meV, and so the Huang–Rhys factor is 13. That makes the band 0.26 eV wide at half its height in the cold, and 0.36 eV at 300 K. The two states' parabolas cross 1.8 eV up, which is the classical barrier to capture without light. Any error in HSE06's gap passes into these energies.", "The 4f electrons of Er are held in the core, so any band edge, level or trapping that they would bring is left out.", "At a charge of +1 the hole was trapped only in the first supercell, so it may be shallow, and that charge's energy and levels aren't settled. Whether a charge more positive than 0 is stable isn't known, since that turns on an energy that this method can't give.", "These numbers aren't settled, and are only for information. With the Fermi level at the valence-band top, the formation energy came out at 1.97 eV at a charge of +1. A localised carrier's energy is from an orbital of the distorted cell without it, and moves with its band edge from r²SCAN to HSE06. Counted from the valence-band top, the runs put the level (+1/0) at 0.21 eV.", "With the Fermi level at the valence-band top, the formation energy is 8.25 eV at a charge of −2. By these runs that charge is never stable, and in a larger cell the defect may not keep it.", "At a charge of −1, where it isn't stable, the last carriers may be the band's own, which only so small a cell holds near the defect.", "The chemical potentials rest on energies at 0 K in r²SCAN, by our DFT code, of the elements, the host and any competing phases, each relaxed within its symmetry and searched for lower magnetic states in small cells. Those phases were picked from lists of known and predicted crystals by earlier calculations and learned potentials' estimates, so one may have been missed. Unmeasured cells that seem to be only the host with a little of the guest weren't counted.", "The formation energy depends only on the difference between the two chemical potentials, and other pairs may give the same.", "In our DFT code's runs too the 4f electrons of Er were held in the core, which can put a potential that is counted from the metal some tenths of an eV off.", "Only the nearest neighbours are listed, so longer bonds may be left out."], "on HSE06": ["Our DFT code then relaxed the perfect cell and six of the defect's structures in HSE06, on the same lattice. The perfect cell's atoms hardly moved. The valence-band top is the perfect cell's highest level, moved by HSE06's step from its k-point to the true top, and the gap of 2.3 eV is HSE06's by our DFT code.", "A carrier is widely spread in the hybrid. In so small a cell such a hole's exchange with itself and the size correction tend to make its level too deep, and it may really be shallow. The levels beside a charge of +1 aren't settled.", "At each structure's end our DFT code searched for a lower electronic state, with the net spin free. The atoms were held in that search, so it can miss a state that is lower only once they have moved. For the states that count it found none more than 0.03 eV lower.", "With r²SCAN, VASP also ran the states that are stable or nearly so in a larger supercell, of 128 atoms whose images lie 15.5 Å apart, but at a charge of +1, a carrier that was held in the first cell didn't stay localised there by our test, which can be too strict. So they all keep the first cell's energies, of which that state's is less sure than usual.", "As the Fermi level rises through the gap, the defect's charge seems to go from +1 to 0. (+1/0) isn't settled, and came out 0.06 eV above the valence-band top and 2.22 eV below the conduction-band bottom. No negative state was found to be stable in the gap.", "Counting from the valence-band top, the study from r²SCAN's energies, in the same gap, has (+1/0) at 0.21 eV. That study's energy at a charge of +1 isn't plain r²SCAN's, whose self-interaction tends to spread a carrier. The trapped hole's energy is taken from its orbital, as calculated in the same structure without that carrier. Not all of that study's levels are settled.", "At a charge of 0, it has 4 P at 2.60 to 2.64 Å, where Al had 4 P at 2.37 Å. At a charge of +1, with one unpaired electron and 71% of the atoms' spin on three P and one Er, it has 4 P at 2.63 to 2.67 Å, where Al had 4 P at 2.37 Å, and lies 0.5 Å off the site.", "The defect's own relaxation in HSE06 gained 0.03 eV at +2, 0.01 eV at +1, 0.01 eV at 0, 0.01 eV at −1 and 0.01 eV at −2. At a charge of +1 a carrier has a wide orbital, which in so small a cell gains up to 0.12 eV too much by exchange with itself, so it may be bound that much less.", "The 4f electrons of Er are held in the core, so any band edge, level or trapping that they would bring is left out.", "Only the nearest neighbours are listed, so longer bonds may be left out."], "on DD-RSH-CAM": ["Our DFT code then relaxed the perfect cell and six of the defect's structures in DD-RSH-CAM, on the same lattice. The perfect cell's atoms hardly moved. The valence-band top is the perfect cell's highest level, moved by DD-RSH-CAM's step from its k-point to the true top, and the gap of 2.5 eV is DD-RSH-CAM's by our DFT code. DD-RSH-CAM's share of exact exchange falls from 100% at short range to 14% at long range, which is the inverse of the crystal's electronic permittivity, and is half way between at 0.4 Å.", "At each structure's end our DFT code searched for a lower electronic state, with the net spin free. The atoms were held in that search, so it can miss a state that is lower only once they have moved. For the states that count it found none more than 0.03 eV lower.", "With r²SCAN, VASP also ran the states that are stable or nearly so in a larger supercell, of 128 atoms whose images lie 15.5 Å apart, but at a charge of +1, a carrier that was held in the first cell didn't stay localised there by our test, which can be too strict. So they all keep the first cell's energies, of which that state's is less sure than usual.", "Its levels in DD-RSH-CAM aren't settled, since at a charge of +1 a carrier has a wide orbital, which in so small a cell gains up to 0.2 eV too much by exchange with itself.", "Counting from the valence-band top, the study from r²SCAN's energies, in HSE06's gap of 2.3 eV, has (+1/0) at 0.21 eV. That puts (+1/0) 2.07 eV below HSE06's conduction-band bottom. That study's energy at a charge of +1 isn't plain r²SCAN's, whose self-interaction tends to spread a carrier. The trapped hole's energy is taken from its orbital, as calculated in the same structure without that carrier. Not all of that study's levels are settled.", "These further numbers aren't settled. By DD-RSH-CAM's own states, at +2, +1, 0, −1 and −2, (+2/+1) lies 0.07 eV above the valence-band top, and (+1/0) lies 0.22 eV above the valence-band top. The energy of so spread a hole depends on the cell. At its one k-point, the perfect crystal's highest filled level lies 0.12 eV below the valence-band top, and the hole gains up to 0.24 eV by exchange with itself."]}, "run_times": ["HSE06 single point, with a search for lower states, in our DFT code (54 atoms): 106 s on 8 vCPUs (AMD EPYC).", "HSE06 relaxation, with a search for lower states, in our DFT code, 7 runs (54 atoms): 72 to 592 s each on 8 vCPUs (Intel Xeon).", "HSE06 band edges of the host in our DFT code (2 atoms): 10 s on 16 vCPUs (Intel Xeon).", "DD-RSH-CAM single point, with a search for lower states, in our DFT code (54 atoms): 135 s on 8 vCPUs (AMD EPYC).", "DD-RSH-CAM relaxation, with a search for lower states, in our DFT code, 7 runs (54 atoms): 93 to 761 s each on 8 vCPUs (Intel Xeon).", "DD-RSH-CAM band edges of the host in our DFT code (2 atoms): 15 s on 16 vCPUs (Intel Xeon).", "HSE06 single point of a reference in our DFT code, 2 runs (1 to 2 atoms): 11 to 21 s each on 8 vCPUs (AMD EPYC).", "r²SCAN single point, with a search for lower states, in our DFT code, 3 runs (54 atoms): 33 to 89 s each on 8 vCPUs (AMD EPYC, Intel Xeon).", "r²SCAN single point of a reference in our DFT code, 2 runs (1 to 2 atoms): 3 to 5 s each on 8 vCPUs (AMD EPYC)."]}